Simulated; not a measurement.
{"material": "amorphous Hf₃₇La₃₁Al₂₅Zr₇ oxynitride with 22% N", "nominal_atomic_percent": {"Al": 9.81, "Hf": 14.51, "La": 12.16, "N": 13.37, "O": 47.41, "Zr": 2.75}, "how_its_cells_were_made": "The learned potential PET-MAD-S 1.6 cooled 6 melts of about 99 atoms (starting temperature 4300 to 4500 K) at 94 to 99 K/ps, with its pressure corrected to DFT's, to 45% of their starting temperature, and then to 300 K in a few ps. VASP, in r²SCAN+rVV10 without spin, then relaxed each glass's atoms and volume at 0 K. Springs kept the hot anions from pairing. So fast a quench leaves more disorder than a real glass has, and the composition may really crystallise or unmix.", "cell": "Number 1 of 6. One cell's values scatter about the glass's.", "atoms_in_the_cell": {"Al": 10, "Hf": 15, "La": 12, "N": 14, "O": 48, "Zr": 3}, "structure": {"method": "A learned potential's quench, last relaxed in r²SCAN+rVV10 by our DFT code.", "cubic_cell_side_angstrom": 11.174, "positions_angstrom": {"Al": [[2.22, 10.06, 10.17], [6.5, 0.94, 10.81], [1.76, 5.83, 4.25], [4.52, 7.23, 10.95], [7.86, 7.85, 5.38], [4.28, 3.79, 3.75], [9.41, 5.23, 10.8], [3.92, 1.02, 4.32], [10.67, 1.13, 6.96], [2.45, 0.02, 7.24]], "Hf": [[1.35, 2.44, 9.53], [9.57, 9.99, 3.05], [3.35, 4.96, 9.43], [5.24, 9.67, 5.31], [10.13, 8.07, 10.05], [3.94, 9.87, 1.56], [6.5, 1.02, 2.61], [4.06, 8.38, 8.3], [6.44, 4.48, 0.84], [2.54, 3.15, 6.8], [9.46, 3.53, 7.87], [10.73, 3.3, 4.75], [7.68, 10.01, 8.13], [1.58, 7.76, 0.74], [4.05, 5.93, 6.27]], "La": [[7.31, 8.48, 0.44], [9.88, 0.29, 10.36], [1.32, 4.52, 1.5], [10.65, 9.17, 6.38], [5.71, 2.35, 7.88], [7.06, 6.26, 8.68], [5.46, 6.78, 3.31], [9.28, 2.58, 1.71], [9.46, 6.27, 3.02], [2.07, 8.94, 4.23], [3.84, 2.03, 0.87], [0.58, 5.97, 7.49]], "N": [[5.59, 8.03, 9.59], [4.77, 7.93, 6.46], [8.71, 9.56, 9.88], [2.71, 1.62, 8.19], [8.26, 0.34, 3.53], [7.5, 4.04, 7.52], [9.34, 2.2, 6.02], [4.36, 4.35, 7.72], [8.52, 6.81, 10.41], [1.66, 4.16, 8.55], [9.13, 10.93, 7.09], [5.5, 0.02, 1.03], [2.76, 9.9, 8.46], [10.66, 1.91, 8.69]], "O": [[5.62, 2.49, 10.63], [5.31, 5.53, 10.57], [4.24, 9.17, 3.47], [3.01, 6.66, 8.23], [0.66, 1.95, 0.41], [2.9, 6.35, 11.14], [10.68, 7.86, 8.22], [8.92, 3.86, 3.84], [0.17, 2.17, 3.09], [10.17, 4.77, 1.2], [7.26, 6.06, 1.8], [6.78, 0.46, 9.15], [6.6, 2.31, 5.55], [8.01, 0.93, 0.52], [4.91, 4.64, 2.19], [2.6, 4.29, 3.38], [0.6, 9.39, 10.59], [0.75, 11.05, 6.74], [0.8, 2.42, 6.09], [7.71, 6.17, 4.91], [5.3, 4.82, 4.95], [0.16, 10.4, 3.83], [9.32, 8.47, 4.55], [10.34, 11.08, 1.49], [2.21, 5.05, 5.93], [10.08, 4.89, 9.18], [5.05, 8.03, 1.28], [0.88, 7.31, 5.37], [1.87, 9.44, 1.93], [5.54, 0.2, 4.2], [8.14, 3.98, 10.97], [0.17, 5.03, 3.88], [7.92, 8.18, 7.1], [4.72, 2.18, 3.05], [2.7, 3.59, 10.83], [3.35, 6.69, 4.44], [0.12, 6.73, 11.09], [3.24, 8.79, 10.97], [3.4, 10.89, 5.67], [3.72, 2.52, 5.26], [1.45, 6.81, 2.51], [6.39, 10.73, 6.62], [9.25, 8.46, 1.79], [10.14, 4.67, 6.37], [6.69, 8.67, 4.38], [7.0, 2.88, 2.07], [2.89, 0.43, 2.93], [2.6, 0.11, 0.24]], "Zr": [[0.98, 0.51, 2.07], [7.55, 4.11, 5.43], [7.92, 0.76, 5.55]]}}, "density": {"method": "The volume that VASP's r²SCAN+rVV10 gave after the learned potential's quench.", "known_error": "It was 4% from the measured density (root mean square) in 45 oxide glasses and dense films.", "g_per_cm3": 6.96}, "thermal_conductivity": {"method": "Calculated by the harmonic theory of Allen and Feldman, in r²SCAN+rVV10 without spin, by our plane-wave PAW DFT code. That relaxed the cell's atoms again at its volume, to 0.003 eV/Å, and found its force constants by perturbation theory, at 500 eV and Γ. They were interpolated to 4×4×4 wavevectors, with the long-ranged forces of the Born charges. A mode's diffusivity sums its couplings to the others by the heat flux, and we gave that sum's delta function a Gaussian's standard deviation of 1.1 meV, which is four spacings of the lower half of the modes. The modes have Bose–Einstein statistics, and the structure is frozen at every temperature. Anharmonicity, the long free paths of sound waves, any electrons' heat and a film's interfaces are left out.", "known_error": "It usually reads low, and it failed its check on films. For about 55 bulk oxide glasses at room temperature, it gave a median 0.8 of the measured value, and 0.65 to 1.1 for eight in ten. About a quarter of those were measured as diffusivities, which we multiplied by our own heat capacities. For 19 oxide and nitride films the median was 0.8 too, but that range was 0.5 to 1.6, and it predicted the changes between one laboratory's films no better than assuming none. In–Zn and In–Ga–Zn oxides read 0.45 to 0.75, and no oxide of Hf or Zr could be checked. Other temperatures are nearly unchecked, and the cold values can be much lower still, as Si₃N₄'s was at 100 K.", "cautions": ["Some of these results are doubtful; see the notes after them."], "at_300_k_w_per_m_k": 0.761, "along_x_y_and_z_at_300_k_w_per_m_k": [0.729, 0.768, 0.786], "by_temperature_w_per_m_k": {"100 K": 0.39, "150 K": 0.526, "200 K": 0.629, "250 K": 0.706, "300 K": 0.761, "400 K": 0.831, "500 K": 0.87, "600 K": 0.893}, "notes_on_the_results": {"cautions": ["In this cell, some interpolated modes away from Γ are imaginary, and are left out."]}}, "dielectric_response": {"method": "Perturbation theory in r²SCAN+rVV10 by our DFT code, on a shifted 2×2×2 mesh, with the ions' part from the harmonic modes at Γ. One soft mode can dominate that part in a cell.", "known_error": "These weren't themselves checked against measurements. In 356 oxide cells both constants were a median 2% above those of a method in VASP, whose static constant erred by about 25% against measured oxides. That one was 1.6 to 1.8 times too high for five of nine films with much La or Zr, and only 0.4 to 0.6 of the four highest measured constants, those of Nb₂O₅, SrTa₂O₆, LaLuO₃ and a bismuth borate.", "electronic_dielectric_constant": 4.62, "static_dielectric_constant": 26.6, "mean_born_charges_e": {"Al": 2.92, "Hf": 4.55, "La": 4.18, "N": -3.02, "O": -2.49, "Zr": 4.72}}, "run_times": ["r²SCAN+rVV10 relaxation, perturbation theory with a field and Allen–Feldman sums in our DFT code (102 atoms): 741 s on 16 vCPUs (AMD EPYC)."]}